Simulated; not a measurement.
{"film": "amorphous InGaZnO₄ of low density (5.24 g/cm³)", "defect": "one H in an oxygen vacancy", "method": "Plane-wave PAW DFT in VASP 6.6.1, with the potentials In_d, Ga_d_GW, Zn, O and H, at 450 eV, in a periodic amorphous cell of about 72 metal atoms, made self-consistent at the one k-point (¼, ¼, ¼). Each run begins with a rough one in PBEsol, which in a charged cell gives a BRMIX warning, as it starts from neutral atoms. Every run is a single point at a structure that r²SCAN relaxed in our DFT code, in a cell that a learned potential had quenched. A defect's structure is a minimum from a search about one site. It needn't be the lowest there, nor its charge the stable one. The cell has one defect for about 100 O, and a uniform background cancels any charge. Its O are matched to the perfect film's by the least movement, which also names any vacant site, and a distance from the defect is from the nearest of that site and its H. r²SCAN and LAK are meta-GGAs, and HSE06 is a screened hybrid. A quadrupole coupling, as NMR sees it, is C_Q = eQV_zz/h, where V_zz is the largest principal value in size of the electric field gradient at the nucleus, with the atoms at rest and no spin. η is that tensor's asymmetry, from 0 to 1, and near 1 the sign of C_Q means little. Q is 2.85783 for ²H, −25.58 for ¹⁷O, 772 for ¹¹⁵In, 107 for ⁷¹Ga and 122 for ⁶⁷Zn, in mb (Pyykkö, Mol. Phys. 116, 1328, 2018), the last good to 8%. The cores are frozen, so their polarisation is left out. The atoms described are any H, any hydroxyl's O, the nearest metal to any H on metal and, where electrons are trapped, the nearby metal or pair of metals whose spheres gain most s electrons in r²SCAN. Beside an H, those must also match the metals that hold the electrons in our DFT code. If that leaves no O or no metal, the most changed one is added, which is that within 4 Å whose 1s level the defect moves most, up or down. In, Ga and Zn count as bonded to O within 2.65, 2.35 and 2.5 Å, and to H within 2.45, 2.2 and 2.25, and H to O within 1.3.", "film's_making": "The film is modelled by 8 cubic, periodic and stoichiometric cells of 168 atoms, with no surface and no hydrogen of their own. A learned potential cooled each from a melt, at 10 K/ps from 1,900 to 700 K, in a swollen box that it then released, which left it less dense, with wider voids. r²SCAN relaxed the cells to zero pressure, though a cube keeps a shear stress of about 1 GPa, and aged them: it put a vacancy (neutral, and +2) or a proton at each O, or a hydride beside each metal atom, relaxed, undid that and relaxed again, and kept any form that was over 0.04 eV lower with no O–O or metal–metal bond. A wider search can still find lower ones. A sputtered or ALD film isn't made so, and its structure may differ.", "known_errors": "Against PySCF's r²SCAN with all electrons in 11 small molecules, the gradients at In, Ga and Zn were on average 10 to 12% too small with the usual potentials, and 2 to 4% with semicore ones, which free the next s and p shells. With either they were about 4% too small at O, and 3% too large at H. In four cells of amorphous InGaZnO₄, semicore potentials raised In's by 10%, Ga's by 9% and Zn's by 4%. No value here is corrected for that. In five defects' cells with the usual potentials, a cutoff of 600 eV or four k-points moved an element's in r²SCAN by under 1% on average. No larger cell was tried, and no second code has repeated a film.", "lab_check": "Against seven measured couplings of Zn, Ga and O in crystalline oxides and hydroxides, r²SCAN's median miss was 20%, which misses our bar of 15%, LAK's 20% and HSE06's 18%. r²SCAN's were 20 to 26% too small at three Ga, 43% at the one Zn, and up to 17% too large at three O. With semicore potentials, which we tried afterwards, its median miss was 18%. We found none at In or H, or in a film.", "series": "Quadrupole couplings: single H atoms in oxygen vacancies in amorphous InGaZnO₄ of low density (5.24 g/cm³)", "cell": {"name": "cell 1, site 110", "atoms_with_no_defect": "In24 Ga24 Zn24 O96", "side_Å": 13.43, "film's_density_g/cm³": 5.24}, "charge": "−1", "hydrogen_is": "H on metal", "metals_about_the_vacant_site_in_the_perfect_film": "InGaZn", "atoms_within_4_Å_of_the_defect_or_described_below,_by_their_numbers_in_this_cell,_xyz_in_Å": "the vacant site: 0.02 0.26 0.07; H 167: 0.00 0.00 0.00; Ga 29: 0.99 -0.32 1.28; Zn 63: -1.01 -0.76 -1.17; O 120: -1.20 2.43 -0.56; O 107: 0.22 1.31 2.45; O 149: 2.02 -1.81 0.51; Zn 71: -2.57 1.44 0.28; O 142: 0.09 -2.30 -1.73; O 143: -2.83 -0.49 -0.41; O 138: 0.22 -1.41 2.55; O 126: 2.55 0.73 1.50; In 14: -0.23 3.21 1.26; O 147: -1.45 -0.33 -3.00; Ga 34: 1.69 -2.78 -0.98; O 72: -2.65 0.88 2.11; O 100: 1.58 3.36 0.09; In 16: -1.21 -0.19 3.41; In 2: 3.19 1.95 -0.25", "about_this_form": ["In r²SCAN this form's highest filled level lies over the conduction edge or within 0.3 eV of it, so in a larger cell the band may take its electrons.", "Its H is bonded as at charge +1, and metals nearby trap the two further electrons. Except in Ga-rich films with no In, such forms nearly always lie over their site's form at +1 in HSE06, even with the Fermi level at the conduction edge."], "nuclei": [{"nucleus": "²H of atom 167", "is": "an H on metal", "neighbours_(and_how_many_O_each_metal_has)": "Ga at 1.65 Å (4 O), Zn at 1.72 Å (3 O); nearest O at 2.76 and 2.77 Å", "C_Q_MHz": {"r²SCAN": 0.084, "LAK": 0.087, "HSE06": 0.087}, "η": {"r²SCAN": 0.11, "LAK": 0.1, "HSE06": 0.1}}, {"nucleus": "¹⁷O of atom 100", "is": "the most changed O within 4 Å", "neighbours_(and_how_many_O_each_metal_has)": "Zn at 1.98 Å (4 O), Zn at 2.04 Å (4 O), In at 2.16 Å (4 O), In at 2.17 Å (5 O)", "from_the_defect_Å": 3.47, "in_the_perfect_film": "Zn at 2.01 Å (4 O), In at 2.03 Å (4 O), Zn at 2.05 Å (4 O), In at 2.25 Å (5 O)", "moved_from_there_Å": 0.03, "in_the_perfect_film_in_r²SCAN": {"C_Q_MHz": -3.23, "η": 0.69}, "C_Q_MHz": {"r²SCAN": 2.65, "LAK": 2.5, "HSE06": 2.69}, "η": {"r²SCAN": 0.68, "LAK": 0.66, "HSE06": 0.65}}, {"nucleus": "⁷¹Ga of atom 29", "is": "the nearest metal to an H on metal", "neighbours": "O at 1.84, 1.89, 1.97 and 2.15 Å; H at 1.65 Å; nearest metal In at 3.03 Å", "from_the_defect_Å": 1.65, "in_the_perfect_film": "O at 1.81, 1.82, 1.86 and 1.89 Å; nearest metal In at 2.90 Å", "moved_from_there_Å": 0.32, "in_the_perfect_film_in_r²SCAN": {"C_Q_MHz": 14.0, "η": 0.82}, "C_Q_MHz": {"r²SCAN": -11.7, "LAK": -11.9, "HSE06": -12.3}, "η": {"r²SCAN": 0.86, "LAK": 0.9, "HSE06": 0.81}}, {"nucleus": "¹¹⁵In of atom 14", "is": "a metal with a share of the trapped electrons", "neighbours": "O at 2.16, 2.21, 2.29 and 2.62 Å; nearest metal Zn at 3.09 Å", "from_the_defect_Å": 3.19, "in_the_perfect_film": "O at 2.03, 2.03, 2.06 and 2.11 Å; nearest metal Zn at 3.01 Å", "moved_from_there_Å": 1.1, "s_electrons_gained_in_r²SCAN": 0.21, "in_the_perfect_film_in_r²SCAN": {"C_Q_MHz": 272, "η": 0.56}, "C_Q_MHz": {"r²SCAN": -132, "LAK": -138, "HSE06": -150}, "η": {"r²SCAN": 0.62, "LAK": 0.54, "HSE06": 0.53}}], "other_atoms_within_4_Å": {"columns": "the atom (and its neighbours), its distance from the defect in Å, C_Q in MHz in the perfect film in r²SCAN, the same here in r²SCAN, LAK and HSE06, and η here in r²SCAN", "rows": ["Zn 63 (3 O and 1 H, was 4 O) 1.72 25.3 25.8 26.1 26.4 0.22", "O 120 (In2Zn) 2.58 -5.28 -4.69 -4.42 -5.02 0.91", "O 107 (In2Ga2, was In2Ga) 2.61 5.34 2.18 2.12 2.22 0.66", "O 149 (InGa2) 2.76 5.13 5.30 4.93 5.50 0.68", "Zn 71 (4 O) 2.85 30.6 -29.1 -29.4 -30.6 0.96", "O 142 (InGaZn) 2.88 5.52 5.17 4.72 5.34 0.29", "O 143 (InZn3) 2.90 2.63 2.69 2.51 2.81 0.63", "O 138 (InGaZn) 2.92 4.75 4.58 4.23 4.71 0.55", "O 126 (In2Ga2, was In2Ga) 2.94 -2.93 2.17 2.12 2.19 0.85", "O 147 (In2Zn2) 3.35 -3.23 -3.15 2.85 -3.33 0.89", "Ga 34 (4 O) 3.40 -10.8 12.1 12.2 12.7 0.82", "O 72 (In3Zn) 3.42 3.68 3.69 3.57 3.78 0.48", "In 16 (6 O) 3.58 186 -182 -179 -189 0.92", "In 2 (5 O) 3.61 227 229 224 243 0.62"]}, "run_times": ["r²SCAN ground state, with core levels and field gradients, in VASP, 2 runs (168 atoms): 716 to 1,159 s each on 16 vCPUs (AMD EPYC, Intel Xeon).", "LAK ground state, with core levels and field gradients, in VASP (168 atoms): 1,148 s on 16 vCPUs (AMD EPYC).", "HSE06 ground state, with core levels and field gradients, in VASP (168 atoms): 3,153 s on 16 vCPUs (AMD EPYC)."]}